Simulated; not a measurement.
{"formula": "Bi2NpMoO8", "space_group": "C2/m", "property": "Bader charges", "method": {"name": "r²SCAN+U (U = 1 eV on Np and 2.7 eV on Mo), with Bader's analysis of the density", "program": "our DFT code", "known_error": "In our tests on over 100 crystals, our DFT code's and VASP's mean charges of an element differed by 0.01 e in the median, and by about 0.3 e at most, in perchlorates, where our DFT code's match a calculation with all the electrons."}, "notes": ["Sites are numbered by element in the order of the structure's list, and are given only where an element's atoms differ by 0.05 e or more.", "A Bader charge is not an oxidation state: in a salt it's usually smaller, and in an alloy it also counts how the atoms share the space.", "Our own script averages the atoms' charges, and gives any maximum of the density on a bond between two like atoms of a non-metal or metalloid to those atoms.", "The values leave out spin–orbit coupling.", "The remaining notes are on the crystal's structure and ground state.", "The ground state's moments on neptunium are the spins alone, without the orbital moments that spin–orbit coupling brings. The real moments on neptunium, and their order, may be quite different, or they may vanish.", "An order of f orbitals can distort a crystal far more here than it really does.", "The gap in r²SCAN+U may be too narrow, but a U on Mo or W can also open a gap in a crystal that is really a metal.", "r²SCAN+U can choose the wrong magnetic order, or give one to a crystal that really has none."], "structure": {"cell": {"a": 7.357, "b": 7.157, "c": 6.802, "beta": 91.98}, "sites": [["Bi", "4i", 0.4868, 0, 0.737], ["Np", "2a", 0, 0, 0], ["Mo", "2c", 0, 0, 0.5], ["O", "4g", 0, 0.2725, 0], ["O", "4h", 0, 0.2821, 0.5], ["O", "4i", 0.1701, 0, 0.2489], ["O", "4i", 0.1813, 0, 0.7327]], "relaxed_in": "r²SCAN+U (U = 1 eV on Np and 2.7 eV on Mo)", "starting_structure": "a calculated one from the Alexandria database"}, "values": {"mean_charges_e": {"Bi": 2.03, "Np": 2.81, "Mo": 2.4, "O": -1.16}, "charges_of_unlike_sites_e": {"O1": -1.1, "O2": -1.22, "O3": -1.12, "O4": -1.2}, "mean_basin_volumes_Å3": {"Bi": 17.5, "Np": 14.9, "Mo": 11.4, "O": 14.7}}, "ground_state": {"method": "r²SCAN+U", "program": "our DFT code", "energy_above_hull_meV_per_atom": 225, "magnetic_order": "ferromagnetic"}, "notes_on_the_results": {"notes": ["The remaining notes are on the crystal's structure and ground state.", "The crystal's relaxation began in space group Cmmm with 12 atoms in the primitive cell, and didn't keep that symmetry."]}, "run_times": {"this_property": ["Our DFT code, r²SCAN+U single point with Bader charges (12 atoms, 240 k-points, spin-polarised): 32 s on 16 vCPUs (Intel Xeon)."]}}